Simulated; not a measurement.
{"material": "amorphous Si₀.₈La₀.₂O₁.₁₆N₀.₅ on GaN", "family": "amorphous insulators on GaN and silicon carbide", "design": {"channel": "GaN", "host": "Si", "guest": "La", "share": 0.2, "nitrogen": 0.3}, "what": "one cell of amorphous Si₀.₈La₀.₂O₁.₁₆N₀.₅", "formula": "La9N21O50Si34", "method": "Quenched from the melt with the learned potential PET-MAD, which also gave the vibrations, and relaxed with its cell in r²SCAN (our DFT code). The gap with vibrations is from one snapshot, so its difference from the gap at rest is noisy. A gap is at Γ. It passes over one filled level for every 20 anions, and up to as many empty ones that are spread over fewer than ten atoms. The optical permittivity is from r²SCAN in VASP.", "check_against_measurements": {"summary": "Barriers for holes were compared with 18 photoemission values from three groups, mostly of simple oxides on GaN. A change of insulator within one group's values was 0.63 eV off, against 1.03 eV for predicting no change, but among the metal oxides alone it was hardly better than predicting no change. Barriers for electrons failed the same check (1.6 eV off, no better than no change), and oxynitrides, the interface's own dipole and the other properties are unchecked.", "properties": {"barrier for holes": {"bar": "missed, with an error in a change of 0.63 eV, where 0.5 was allowed and predicting no change gives 1.03", "least_change_taken_as_resolved": "0.65 eV"}}, "failed": {"barrier for electrons": "an error in a change of 1.63 eV, against a bar of 0.50 and 1.60 for predicting no change"}}, "known_limit": "Against 12 measured cases on GaN and SiC, ten of this method's conduction edges were within about 0.8 eV, as often high as low. MgO's was about 3 eV too low, and that of an oxide of Al and Ti 1.5 eV too high. So a change in the barrier for electrons between insulators was no better than predicting none.", "caveats": ["By our own rule, a cell is partly crystallised if its cations' strongest Bragg peak is over half a perfect crystal's. Glassy ones have 0.15 to 0.4 of it, and some lie between.", "The hybrid's gaps of these glasses can miss those of real films by about 2 eV either way. Silica's is 9.9 eV against a measured 8.9 (Afanas'ev and Stesmans, 2000), and MgO's barriers on GaN are 2.3 eV for holes and 0.1 for electrons, against a measured 1.2 and 2.8 (Supardan and colleagues, 2019)."], "quench_ps": 13.8, "partly_crystallised": false, "density_g_cm3": 3.373, "optical_permittivity_zz": 2.978, "gap_ev": {"r2scan": 4.254, "hse06": 5.308, "dielectric_dependent_pbe0": 6.817, "dielectric_dependent_pbe0_with_vibrations": 6.376}, "cations": {"La": {"anions_around": 6.333, "median_bond_angstrom": 2.54}, "Si": {"anions_around": 4.029, "median_bond_angstrom": 1.662}}, "largest_force_left_ev_angstrom": 0.04, "structure_from_learned_potential": {"lattice_angstrom": [[11.735, 0.0, 0.0], [0.0, 11.735, 0.0], [0.0, 0.0, 11.735]], "sites_fractional": [["O", 0.8799, 0.2838, 0.6125], ["O", 0.5436, 0.9352, 0.1169], ["Si", 0.285, 0.3786, 0.8546], ["Si", 0.3325, 0.7246, 0.1231], ["Si", 0.2027, 0.9982, 0.3993], ["O", 0.0975, 0.6175, 0.0325], ["O", 0.69, 0.7021, 0.9651], ["Si", 0.2711, 0.0167, 0.8169], ["Si", 0.9745, 0.62, 0.3089], ["O", 0.0188, 0.776, 0.9278], ["La", 0.1047, 0.6352, 0.8249], ["N", 0.0824, 0.8688, 0.1065], ["O", 0.7061, 0.5313, 0.2256], ["Si", 0.9421, 0.3655, 0.3167], ["Si", 0.8082, 0.0427, 0.6083], ["Si", 0.6663, 0.4985, 0.7735], ["Si", 0.7974, 0.2571, 0.5056], ["N", 0.3044, 0.0256, 0.2904], ["Si", 0.6186, 0.7388, 0.8546], ["O", 0.0513, 0.6131, 0.4241], ["O", 0.3837, 0.5441, 0.6565], ["O", 0.1643, 0.0823, 0.0991], ["Si", 0.5269, 0.3904, 0.9476], ["Si", 0.3935, 0.1749, 0.9679], ["O", 0.9351, 0.7144, 0.7317], ["N", 0.0669, 0.3415, 0.3746], ["O", 0.4008, 0.3973, 0.4973], ["La", 0.5516, 0.1211, 0.2234], ["N", 0.5009, 0.8565, 0.3238], ["Si", 0.0891, 0.5718, 0.5472], ["O", 0.2153, 0.0958, 0.7209], ["N", 0.6949, 0.7698, 0.1859], ["Si", 0.7166, 0.8009, 0.6172], ["O", 0.1554, 0.9916, 0.9031], ["O", 0.4549, 0.2496, 0.335], ["Si", 0.405, 0.3735, 0.3526], ["Si", 0.8254, 0.0383, 0.0182], ["N", 0.4186, 0.441, 0.8636], ["O", 0.6341, 0.6699, 0.3791], ["O", 0.1895, 0.4741, 0.5473], ["N", 0.689, 0.8161, 0.7583], ["O", 0.8332, 0.3465, 0.4023], ["O", 0.8824, 0.7042, 0.0793], ["Si", 0.7273, 0.6604, 0.2749], ["Si", 0.1275, 0.8241, 0.2381], ["N", 0.3959, 0.0664, 0.8771], ["O", 0.5654, 0.6103, 0.8072], ["O", 0.7822, 0.1131, 0.1285], ["N", 0.308, 0.882, 0.7771], ["O", 0.9686, 0.0488, 0.0045], ["Si", 0.0201, 0.7359, 0.071], ["Si", 0.3126, 0.4389, 0.5994], ["O", 0.5959, 0.46, 0.6652], ["N", 0.4956, 0.4692, 0.2796], ["Si", 0.7669, 0.7765, 0.0576], ["N", 0.5337, 0.4663, 0.0709], ["O", 0.6999, 0.0762, 0.6878], ["N", 0.6733, 0.3005, 0.1805], ["O", 0.7711, 0.6722, 0.5888], ["La", 0.5972, 0.0102, 0.846], ["Si", 0.8673, 0.6091, 0.6745], ["O", 0.1053, 0.9152, 0.3412], ["La", 0.0584, 0.2664, 0.0032], ["O", 0.2862, 0.2594, 0.9259], ["O", 0.807, 0.9024, 0.5863], ["N", 0.803, 0.5207, 0.7647], ["O", 0.7722, 0.0983, 0.9046], ["N", 0.4743, 0.6986, 0.1508], ["N", 0.3337, 0.6668, 0.8243], ["O", 0.9739, 0.5343, 0.6164], ["O", 0.0123, 0.2642, 0.8227], ["O", 0.8482, 0.6731, 0.3379], ["Si", 0.4472, 0.5514, 0.1554], ["Si", 0.6157, 0.429, 0.1896], ["Si", 0.1672, 0.3505, 0.2775], ["Si", 0.2732, 0.1189, 0.1822], ["N", 0.7868, 0.9038, 0.9983], ["O", 0.6658, 0.2899, 0.5183], ["La", 0.9064, 0.89, 0.8111], ["Si", 0.1879, 0.5127, 0.0579], ["O", 0.9392, 0.4947, 0.2631], ["La", 0.315, 0.7669, 0.6105], ["O", 0.8524, 0.2931, 0.0065], ["La", 0.6221, 0.4677, 0.4819], ["O", 0.926, 0.0577, 0.682], ["O", 0.6469, 0.4078, 0.8781], ["O", 0.1555, 0.0896, 0.4817], ["La", 0.0818, 0.1967, 0.6301], ["Si", 0.3614, 0.7961, 0.8781], ["O", 0.1471, 0.6731, 0.621], ["Si", 0.5559, 0.8183, 0.1853], ["O", 0.9138, 0.2801, 0.208], ["N", 0.3894, 0.1509, 0.1081], ["O", 0.2976, 0.8967, 0.4478], ["O", 0.2811, 0.4171, 0.3165], ["O", 0.8101, 0.1167, 0.4887], ["O", 0.5046, 0.8119, 0.8882], ["O", 0.2087, 0.2266, 0.2366], ["Si", 0.5408, 0.7605, 0.4301], ["O", 0.2709, 0.3611, 0.7116], ["O", 0.1396, 0.4143, 0.1472], ["O", 0.4379, 0.6885, 0.4793], ["Si", 0.4227, 0.5652, 0.7904], ["Si", 0.0965, 0.9857, 0.0269], ["La", 0.8216, 0.2698, 0.8018], ["N", 0.275, 0.7972, 0.2363], ["N", 0.3074, 0.577, 0.1134], ["O", 0.5133, 0.2518, 0.9521], ["Si", 0.3573, 0.8885, 0.3163], ["O", 0.3111, 0.8004, 0.0085], ["N", 0.183, 0.4541, 0.9226], ["N", 0.0495, 0.7044, 0.2233], ["O", 0.6045, 0.822, 0.5378], ["Si", 0.8001, 0.2563, 0.1298]]}, "structure_after_r2scan": {"lattice_angstrom": [[11.71, 0.057, 0.156], [0.057, 11.803, 0.274], [0.156, 0.274, 11.76]], "sites_fractional": [["O", 0.9051, 0.2837, 0.6127], ["O", 0.5423, 0.9368, 0.1126], ["Si", 0.2837, 0.3797, 0.8566], ["Si", 0.3293, 0.7226, 0.1225], ["Si", 0.1885, 0.9821, 0.3984], ["O", 0.097, 0.6172, 0.0323], ["O", 0.6968, 0.7068, 0.9565], ["Si", 0.2825, 0.0245, 0.8173], ["Si", 0.9719, 0.6154, 0.3066], ["O", 0.0321, 0.7822, 0.9211], ["La", 0.1049, 0.6331, 0.8244], ["N", 0.0804, 0.8705, 0.1019], ["O", 0.705, 0.5277, 0.2234], ["Si", 0.939, 0.3619, 0.3188], ["Si", 0.8218, 0.041, 0.6098], ["Si", 0.6558, 0.4991, 0.765], ["Si", 0.8107, 0.2618, 0.5203], ["N", 0.2917, 0.0156, 0.29], ["Si", 0.6187, 0.7376, 0.8489], ["O", 0.0472, 0.6099, 0.421], ["O", 0.3685, 0.5505, 0.6608], ["O", 0.1513, 0.0855, 0.1037], ["Si", 0.5238, 0.3919, 0.9497], ["Si", 0.3924, 0.1746, 0.9705], ["O", 0.9276, 0.7025, 0.7456], ["N", 0.0617, 0.333, 0.3783], ["O", 0.4004, 0.4012, 0.501], ["La", 0.545, 0.1222, 0.2178], ["N", 0.4938, 0.8492, 0.319], ["Si", 0.0896, 0.5764, 0.5455], ["O", 0.2331, 0.1054, 0.7171], ["N", 0.6914, 0.7663, 0.1792], ["Si", 0.727, 0.8058, 0.6064], ["O", 0.1664, 0.0056, 0.9064], ["O", 0.4601, 0.2482, 0.3472], ["Si", 0.4057, 0.3713, 0.3575], ["Si", 0.8226, 0.044, 0.0137], ["N", 0.4153, 0.4427, 0.8655], ["O", 0.6273, 0.6623, 0.3752], ["O", 0.1894, 0.4776, 0.5461], ["N", 0.6838, 0.8138, 0.7448], ["O", 0.8262, 0.3496, 0.4073], ["O", 0.8843, 0.7106, 0.0692], ["Si", 0.723, 0.6551, 0.2703], ["Si", 0.1211, 0.8207, 0.2341], ["N", 0.4043, 0.0725, 0.8785], ["O", 0.5633, 0.6108, 0.8111], ["O", 0.7843, 0.1119, 0.1292], ["N", 0.3168, 0.8913, 0.7791], ["O", 0.966, 0.0508, 0.9961], ["Si", 0.0229, 0.7388, 0.0658], ["Si", 0.3106, 0.444, 0.6021], ["O", 0.5775, 0.4803, 0.6596], ["N", 0.4936, 0.4655, 0.2767], ["Si", 0.7658, 0.7797, 0.0505], ["N", 0.5365, 0.4691, 0.0678], ["O", 0.7118, 0.064, 0.6907], ["N", 0.6715, 0.298, 0.1834], ["O", 0.7837, 0.6794, 0.5825], ["La", 0.6004, 0.009, 0.8477], ["Si", 0.8668, 0.6073, 0.6737], ["O", 0.0932, 0.9042, 0.3386], ["La", 0.0594, 0.2704, 0.0057], ["O", 0.2836, 0.2586, 0.9288], ["O", 0.8253, 0.9035, 0.5852], ["N", 0.7934, 0.51, 0.7501], ["O", 0.7628, 0.1139, 0.9087], ["N", 0.4714, 0.698, 0.1479], ["N", 0.3342, 0.6725, 0.8249], ["O", 0.9769, 0.536, 0.6202], ["O", 0.0184, 0.2689, 0.8266], ["O", 0.8428, 0.6649, 0.3323], ["Si", 0.4473, 0.5514, 0.1524], ["Si", 0.6154, 0.4276, 0.1877], ["Si", 0.1653, 0.3441, 0.2816], ["Si", 0.2619, 0.1136, 0.1839], ["N", 0.7825, 0.9108, 0.9908], ["O", 0.6864, 0.2985, 0.5666], ["La", 0.9031, 0.8848, 0.808], ["Si", 0.1883, 0.5128, 0.0595], ["O", 0.9411, 0.4915, 0.2623], ["La", 0.3135, 0.7744, 0.6188], ["O", 0.8549, 0.2981, 0.0104], ["La", 0.6254, 0.4584, 0.4814], ["O", 0.9381, 0.052, 0.6828], ["O", 0.6398, 0.4028, 0.8692], ["O", 0.1417, 0.0654, 0.4865], ["La", 0.092, 0.1938, 0.6255], ["Si", 0.3634, 0.7981, 0.8788], ["O", 0.1437, 0.6778, 0.6146], ["Si", 0.5517, 0.8165, 0.1803], ["O", 0.9086, 0.2774, 0.2152], ["N", 0.3809, 0.1432, 0.11], ["O", 0.285, 0.8798, 0.444], ["O", 0.2792, 0.4054, 0.3216], ["O", 0.8203, 0.1254, 0.4947], ["O", 0.506, 0.8084, 0.8917], ["O", 0.2044, 0.2212, 0.241], ["Si", 0.5494, 0.7647, 0.4303], ["O", 0.2707, 0.3629, 0.7158], ["O", 0.1414, 0.4127, 0.1515], ["O", 0.4551, 0.7034, 0.5083], ["Si", 0.4198, 0.5682, 0.7892], ["Si", 0.0948, 0.9916, 0.0241], ["La", 0.8289, 0.2838, 0.8027], ["N", 0.2694, 0.7913, 0.2346], ["N", 0.307, 0.5759, 0.1118], ["O", 0.5096, 0.255, 0.9662], ["Si", 0.3491, 0.8791, 0.3135], ["O", 0.3082, 0.8009, 0.0076], ["N", 0.1824, 0.4555, 0.9265], ["N", 0.0457, 0.7022, 0.2176], ["O", 0.6336, 0.8355, 0.5087], ["Si", 0.8002, 0.2546, 0.1333]]}, "run_times": ["r²SCAN and HSE06 on the channel's crystal in our DFT code (4 atoms): 11 s on 16 vCPUs (Intel Xeon).", "melt, quench and vibrations of the glass with PET-MAD, 6 runs (114 atoms): 2,198 to 2,307 s each on 4 vCPUs (AMD EPYC).", "r²SCAN relaxation of the glass in our DFT code, 6 runs (114 atoms): 199 to 964 s each on 16 vCPUs (AMD EPYC, Intel Xeon).", "levels of the glass in our DFT code, once with HSE06 and twice with dielectric-dependent PBE0, 6 runs (114 atoms): 216 to 518 s each on 16 vCPUs (AMD EPYC, Intel Xeon).", "melt and quench of the insulator on the channel with PET-MAD, 10 runs (295 atoms): 745 to 1,909 s each on 16 vCPUs (AMD EPYC, Intel Xeon).", "r²SCAN relaxation of the stack in our DFT code, 10 runs (385 atoms): 384 to 1,201 s each on 16 vCPUs (AMD EPYC, Intel Xeon)."]}